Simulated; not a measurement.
{"series": "Crystals in P6_3/mmc with 4 Ga, 4 Ge and 2+2 X in the primitive cell: Hall coefficients", "what_changes": "the element X, and at times its site or the structure's type", "about": "These values are gathered from the members' own records, and the series may have further members that aren't given here. A pair of members is compared in the methods that have both. The methods disagree on it if two put it in opposite orders, each by more than any stated margin, and it's otherwise too close to tell if one is within that margin. Signs are counted likewise. A percentage is null where the mean size is within the margin. Agreement between methods doesn't show that they're right.", "quantities": [{"quantity": "the mean weak-field Hall coefficient at 295 K, for equal mean free paths, in 1e-10 m³/C", "methods_and_checks": ["Plane-wave PAW DFT, on perfect crystals at zero pressure, some of which may really be disordered, or stable only at another pressure or temperature. The main method is r²SCAN. Every method takes the main one's 0 K lattice. The transport is semiclassical, and the scattering isn't calculated: all states are assumed to have equal paths. The mean is a third of the Hall tensor's trace, and is negative for electrons. Our Hall coefficients missed their lab check, which was fixed beforehand for equal paths. In 15 nonmagnetic compounds at room temperature, two of them silicides and none an aluminide, the main method's differed from the measured ones by a median 59%, with one sign wrong, and 5 of 14 elements' signs were wrong too. For equal times the compounds' differed by 57%, with no sign wrong. With the phonons' own scattering they differed by 39%, with no sign wrong, in the 14 that gave a value. Most of the measurements are of films or were read off figures, and three doubtful ones were left out. Other studies of three of our worst misses, which we looked for only afterwards, differ from those used by up to tenfold and lie nearer to ours, so these figures may overstate our errors up to twofold."], "members": [{"member": "CaGaGe (P6_3/mmc)", "note": "The mean Hall coefficient's sign depends on the scattering: r²SCAN's for equal paths is the opposite of that for equal times, and so may be wrong. In r²SCAN its bands' parts of the mean Hall coefficient for equal paths nearly cancel, so unequal scattering could change even its sign. In r²SCAN its ρλ differs 2.4-fold between directions, so a polycrystal's Hall coefficient can lie far from this mean.", "r²SCAN": -3.05, "PBEsol": -8.89, "LAK": -6.86, "HSE06": -9.66, "r²SCAN with spin–orbit coupling": -2.98}, {"member": "SrGaGe (P6_3/mmc)", "note": "The mean Hall coefficient's sign depends on the scattering: r²SCAN's for equal paths is the opposite of that for equal times, and so may be wrong. In r²SCAN its bands' parts of the mean Hall coefficient for equal paths nearly cancel, so unequal scattering could change even its sign.", "r²SCAN": 0.426, "PBEsol": -1.71, "LAK": 0.19, "HSE06": 0.001, "r²SCAN with spin–orbit coupling": 0.43}, {"member": "BaGaGe (P6_3/mmc)", "note": "For a field along at least one axis, the Hall coefficient's sign depends on the scattering.", "r²SCAN": -3.19, "PBEsol": -2.47, "LAK": -2.81, "HSE06": -2.93, "r²SCAN with spin–orbit coupling": -3.19}], "agreement": {"margin": 0.05, "all methods": {"on_each_member's_sign": {"agree": 2, "disagree": 1}, "on_each_pair's_order": {"agree": 2, "disagree": 1}}, "PBEsol against r²SCAN": {"on_each_member's_sign": {"agree": 2, "disagree": 1}, "on_each_pair's_order": {"agree": 2, "disagree": 1}, "mean_difference": -2.42, "mean_absolute_difference_as_percent_of_the_mean_size": 130.5, "mean_absolute_difference_in_changes_between_members_as_percent_of_their_mean_size": 181.4}, "LAK against r²SCAN": {"on_each_member's_sign": {"agree": 3, "disagree": 0}, "on_each_pair's_order": {"agree": 2, "disagree": 1}, "mean_difference": -1.22, "mean_absolute_difference_as_percent_of_the_mean_size": 66.4, "mean_absolute_difference_in_changes_between_members_as_percent_of_their_mean_size": 115.9}, "HSE06 against r²SCAN": {"on_each_member's_sign": {"agree": 2, "disagree": 0, "too_close_to_tell": 1}, "on_each_pair's_order": {"agree": 2, "disagree": 1}, "mean_difference": -2.26, "mean_absolute_difference_as_percent_of_the_mean_size": 109.4, "mean_absolute_difference_in_changes_between_members_as_percent_of_their_mean_size": 190.0}, "r²SCAN with spin–orbit coupling against r²SCAN": {"on_each_member's_sign": {"agree": 3, "disagree": 0}, "on_each_pair's_order": {"agree": 3, "disagree": 0}, "mean_difference": 0.0247, "mean_absolute_difference_as_percent_of_the_mean_size": 1.1, "mean_absolute_difference_in_changes_between_members_as_percent_of_their_mean_size": 1.9}}}, {"quantity": "the mean weak-field Hall coefficient at 295 K, for equal relaxation times, in 1e-10 m³/C", "methods_and_checks": ["Plane-wave PAW DFT, on perfect crystals at zero pressure, some of which may really be disordered, or stable only at another pressure or temperature. The main method is r²SCAN. Every method takes the main one's 0 K lattice. The transport is semiclassical, and the scattering isn't calculated: all states are assumed to have equal times. The mean is a third of the Hall tensor's trace, and is negative for electrons. Our Hall coefficients missed their lab check, which was fixed beforehand for equal paths. In 15 nonmagnetic compounds at room temperature, two of them silicides and none an aluminide, the main method's differed from the measured ones by a median 59%, with one sign wrong, and 5 of 14 elements' signs were wrong too. For equal times the compounds' differed by 57%, with no sign wrong. With the phonons' own scattering they differed by 39%, with no sign wrong, in the 14 that gave a value. Most of the measurements are of films or were read off figures, and three doubtful ones were left out. Other studies of three of our worst misses, which we looked for only afterwards, differ from those used by up to tenfold and lie nearer to ours, so these figures may overstate our errors up to twofold."], "members": [{"member": "CaGaGe (P6_3/mmc)", "note": "The mean Hall coefficient's sign depends on the scattering: r²SCAN's for equal paths is the opposite of that for equal times, and so may be wrong. In r²SCAN its bands' parts of the mean Hall coefficient for equal paths nearly cancel, so unequal scattering could change even its sign. In r²SCAN its ρλ differs 2.4-fold between directions, so a polycrystal's Hall coefficient can lie far from this mean.", "r²SCAN": 6.95, "PBEsol": 0.897, "LAK": 10.2, "HSE06": 7.88, "r²SCAN with spin–orbit coupling": 6.79}, {"member": "SrGaGe (P6_3/mmc)", "note": "The mean Hall coefficient's sign depends on the scattering: r²SCAN's for equal paths is the opposite of that for equal times, and so may be wrong. In r²SCAN its bands' parts of the mean Hall coefficient for equal paths nearly cancel, so unequal scattering could change even its sign.", "r²SCAN": -3.49, "PBEsol": -5.84, "LAK": -3.71, "HSE06": -3.66, "r²SCAN with spin–orbit coupling": -3.52}, {"member": "BaGaGe (P6_3/mmc)", "note": "For a field along at least one axis, the Hall coefficient's sign depends on the scattering.", "r²SCAN": -4.09, "PBEsol": -5.34, "LAK": -1.34, "HSE06": -1.52, "r²SCAN with spin–orbit coupling": -4.13}], "agreement": {"margin": 0.05, "all methods": {"on_each_member's_sign": {"agree": 3, "disagree": 0}, "on_each_pair's_order": {"agree": 2, "disagree": 1}}, "PBEsol against r²SCAN": {"on_each_member's_sign": {"agree": 3, "disagree": 0}, "on_each_pair's_order": {"agree": 2, "disagree": 1}, "mean_difference": -3.22, "mean_absolute_difference_as_percent_of_the_mean_size": 66.4, "mean_absolute_difference_in_changes_between_members_as_percent_of_their_mean_size": 43.5}, "LAK against r²SCAN": {"on_each_member's_sign": {"agree": 3, "disagree": 0}, "on_each_pair's_order": {"agree": 2, "disagree": 1}, "mean_difference": 1.93, "mean_absolute_difference_as_percent_of_the_mean_size": 42.8, "mean_absolute_difference_in_changes_between_members_as_percent_of_their_mean_size": 31.4}, "HSE06 against r²SCAN": {"on_each_member's_sign": {"agree": 3, "disagree": 0}, "on_each_pair's_order": {"agree": 2, "disagree": 1}, "mean_difference": 1.11, "mean_absolute_difference_as_percent_of_the_mean_size": 25.3, "mean_absolute_difference_in_changes_between_members_as_percent_of_their_mean_size": 24.8}, "r²SCAN with spin–orbit coupling against r²SCAN": {"on_each_member's_sign": {"agree": 3, "disagree": 0}, "on_each_pair's_order": {"agree": 3, "disagree": 0}, "mean_difference": -0.0767, "mean_absolute_difference_as_percent_of_the_mean_size": 1.6, "mean_absolute_difference_in_changes_between_members_as_percent_of_their_mean_size": 1.2}}}, {"quantity": "the transverse magnetoresistance at 295 K, in 10 T and for a path of 10 nm, in %", "methods_and_checks": ["Plane-wave PAW DFT, on perfect crystals at zero pressure, some of which may really be disordered, or stable only at another pressure or temperature. The main method is r²SCAN. Every method takes the main one's 0 K lattice. The transport is semiclassical, and the scattering isn't calculated: all states are assumed to have equal paths. It's a mean over three axes at right angles, and has no lab check."], "members": [{"member": "CaGaGe (P6_3/mmc)", "r²SCAN": 1.1, "PBEsol": 1.6, "LAK": 1.2, "HSE06": 1.2, "r²SCAN with spin–orbit coupling": 1.9}, {"member": "SrGaGe (P6_3/mmc)", "r²SCAN": 0.73, "PBEsol": 1.2, "LAK": 0.67, "HSE06": 0.68, "r²SCAN with spin–orbit coupling": 1.6}, {"member": "BaGaGe (P6_3/mmc)", "r²SCAN": 0.94, "PBEsol": 0.91, "LAK": 0.78, "HSE06": 0.83, "r²SCAN with spin–orbit coupling": 3.4}], "agreement": {"margin": 0.01, "all methods": {"on_each_member's_sign": {"agree": 3, "disagree": 0}, "on_each_pair's_order": {"agree": 1, "disagree": 2}}, "PBEsol against r²SCAN": {"on_each_member's_sign": {"agree": 3, "disagree": 0}, "on_each_pair's_order": {"agree": 2, "disagree": 1}, "mean_difference": 0.313, "mean_absolute_difference_as_percent_of_the_mean_size": 36.1, "mean_absolute_difference_in_changes_between_members_as_percent_of_their_mean_size": 143.2}, "LAK against r²SCAN": {"on_each_member's_sign": {"agree": 3, "disagree": 0}, "on_each_pair's_order": {"agree": 3, "disagree": 0}, "mean_difference": -0.04, "mean_absolute_difference_as_percent_of_the_mean_size": 11.6, "mean_absolute_difference_in_changes_between_members_as_percent_of_their_mean_size": 70.3}, "HSE06 against r²SCAN": {"on_each_member's_sign": {"agree": 3, "disagree": 0}, "on_each_pair's_order": {"agree": 3, "disagree": 0}, "mean_difference": -0.02, "mean_absolute_difference_as_percent_of_the_mean_size": 9.4, "mean_absolute_difference_in_changes_between_members_as_percent_of_their_mean_size": 56.8}, "r²SCAN with spin–orbit coupling against r²SCAN": {"on_each_member's_sign": {"agree": 3, "disagree": 0}, "on_each_pair's_order": {"agree": 2, "disagree": 1}, "mean_difference": 1.38, "mean_absolute_difference_as_percent_of_the_mean_size": 149.1, "mean_absolute_difference_in_changes_between_members_as_percent_of_their_mean_size": 448.6}}}]}